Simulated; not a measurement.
{"formula": "CdMn2O4", "space_group": "I4_1/amd", "property": "magnetic ground state among collinear orders", "method": {"name": "r²SCAN+U (U = 1.7 eV on Mn)", "program": "dft", "known_error": "On oxides and halides with a U in our tests, it told rightly whether a magnet has a net moment or is an antiferromagnet in 158 of 184, missed measured ordered moments by 0.3 μB on average, and gave an order to 10 of 11 that really have none. Its competing phases and elements may have used one too. Put on one zero, their energies agreed within 0.13 meV per atom in nine of ten, but about one magnetic run in fifty ended in another state."}, "notes": ["The moments are spins alone, and a site's is that within a sphere whose radius is about 0.4 of its atom's shortest bond.", "In our tests on oxides, the gap in r²SCAN with a U missed measured ones by 0.5 eV on average, and was about as often too wide as too narrow."], "caution": "Some of these results are doubtful; see the notes after them.", "values": {"magnetic_order": "antiferromagnetic", "kind_of_order_is_decided_in_this_method": true, "net_moment_μB_per_formula_unit": 0.0, "site_moments_μB": {"Mn": [3.35, -3.35], "O": [0.04, -0.04]}, "list_of_orders": [{"order": "the ground state's order (spins opposed in all of the Mn–Mn pairs at 2.92 Å, half at 3.22 Å and all at 5.73 Å)", "energy_meV_per_magnetic_atom": -35}, {"order": "spins opposed in all of the Mn–Mn pairs at 2.92 Å, half at 3.22 Å and none at 5.73 Å", "energy_meV_per_magnetic_atom": -33}, {"order": "spins opposed in half of the Mn–Mn pairs at 2.92 Å, 3/4 at 3.22 Å and half at 5.73 Å", "energy_meV_per_magnetic_atom": -21}, {"order": "spins opposed in half of the Mn–Mn pairs at 2.92 Å, half at 3.22 Å and half at 5.73 Å", "energy_meV_per_magnetic_atom": -18.4}, {"order": "parallel spins", "energy_meV_per_magnetic_atom": 0}]}, "structure": {"origin_choice": 2, "cell": {"a": 5.837, "c": 9.866}, "sites": [["Cd", "4a", 0, 0.75, 0.125], ["Mn", "8d", 0, 0, 0.5], ["O", "16h", 0, 0.0335, 0.2656]], "relaxed_in": "r²SCAN+U (U = 1.7 eV on Mn)", "starting_structure": "a calculated one from the Materials Project"}, "ground_state": {"method": "r²SCAN+U", "program": "dft", "energy_above_hull_meV_per_atom": 0}, "notes_on_the_results": {"notes": ["By their coarse meshes of k-points, the list's energies can be several meV off.", "Learned potentials relaxed some other structures of this formula and put them higher, and DFT didn't calculate them, so one may still be lower.", "Spins are opposed in all of the Mn–Mn pairs at 2.92 Å and in half at 3.22 Å. The spins form alternating (110) layers, 2.1 Å apart.", "This is the lowest state found from eight collinear starts. The list's distances and energies, per Mn, are from rougher runs with fewer k-points, on the structure relaxed from parallel spins. With the two compared states relaxed and with the full k-points, this state lies 36 meV per Mn below parallel spins. The list leaves out further states, from −17.9 up.", "In its magnetic order, a distortion strains the crystal by up to 0.6%, which is averaged out in the structure that is given.", "The electrons with a U may settle in several states, and this is the lowest that a search found in this cell."]}}